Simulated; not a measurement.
{"formula": "RbAuI3", "space_group": "C2/m", "property": "the band gap in LAK, TASK, mTASK or HLE17, semilocal stand-ins for a hybrid", "method": {"name": "a meta-GGA made for gaps, starting from the crystal as relaxed in r²SCAN+rVV10", "program": "VASP 6.6.1", "settings": {"functional": "TASK"}, "run_in": "TASK", "in_general": "Each meta-GGA is self-consistent on the ground state's structure and magnetic order, without spin–orbit coupling. Against measured gaps, our mean signed errors for s–p semiconductors and for insulators over 4.5 eV were: TASK +0.1 and −0.5 eV, mTASK +0.4 and +0.5, LAK −0.2 and −2.4, HLE17 −0.3 and −1.7, and r²SCAN −0.6 and −2.5. All were low for oxides with empty d shells, and TASK averaged −0.7 in oxides and fluorides. VASP gives the levels, and our own scripts find the band edges. Any check in GPAW calls Libxc through a wrapper of our own for LAK and HLE17, and makes some of its PAW files afresh."}, "values": {"band_gap_in_TASK_in_eV": 0.7, "excess_of_the_least_direct_gap_over_the_band_gap_in_TASK_in_eV": 0.07}, "structure": {"cell": {"a": 13.411, "b": 7.923, "c": 8.559, "beta": 119.11}, "sites": [["Rb", "4i", 0.2265, 0, 0.7223], ["Au", "2a", 0, 0, 0], ["Au", "2d", 0, 0.5, 0.5], ["I", "4i", 0.2221, 0, 0.1485], ["I", "8j", 0.0355, 0.2625, 0.3094]], "relaxed_in": "r²SCAN+rVV10", "starting_structure": "a measured one from the Crystallography Open Database"}, "notes_on_the_results": {"notes": ["Band gap in TASK, by VASP, on the structure that r²SCAN+rVV10 gave: 0.70 eV, indirect, from a point near k = (0.57, 0, −0.46) to a point near k = (0, 0.5, 0). The least direct gap is 0.77 eV, at a point near k = (0, 0.5, 0). Here k is in the reciprocal axes of the conventional cell.", "Band gap in r²SCAN+rVV10 itself, by our DFT code in the ground state: 0.58 eV, indirect, from a point near k = (0.67, 0, −0.44) to a point near k = (0, 0.5, 0)."]}, "run_times": {"this_calculation": ["VASP, TASK ground state and band-edge search (10 atoms, 48 k-points): 17 min on 16 vCPUs (AMD EPYC)."]}}